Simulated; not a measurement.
{"formula": "Tl2Cu2S3", "space_group": "Pnma", "property": "refractive index and optical absorption", "method": {"name": "r²SCAN by independent particles, moved to HSE06's gap, without excitons, local fields, phonons or spin–orbit coupling", "program": "dft", "known_error": "In our tests on 54 crystals with direct gaps over 1.2 eV, it missed the refractive index measured below the gap by 3% on average, while Abbe numbers were about a quarter too high, and absorption near the edge was often only half the measured."}, "notes": ["The onsets share the error of HSE06's gap. In our tests on 80 compounds of Cu or Ag, HSE06 missed the measured gap by 0.35 eV on average, and was usually too narrow.", "Coordinates of k are in the reciprocal axes of the conventional cell.", "The remaining notes are on the crystal's structure and ground state.", "r²SCAN puts Cu's and Ag's filled d levels too high, so such a compound's gap is typically 0.6 to 1.1 eV too narrow, and can close."], "caution": "Some of these results are doubtful; see the notes after them.", "values": {"refractive_index_at_long_wavelengths": 3.42, "electronic_permittivity": 11.7, "refractive_index_at_589_nm": 3.48, "refractive_index_at_589_nm_by_polarisation": {"along a": 2.97, "along b": 3.31, "along c": 4.09}, "birefringence_at_long_wavelengths": 0.42, "birefringence_at_589_nm": 1.127, "abbe_number": null, "onset_of_direct_absorption_at_1_per_μm_eV": 0.9, "onset_above_band_gap_eV": 0.05, "onset_of_direct_absorption_at_10_per_μm_eV": 1.41, "direct_absorption_at_589_nm_per_μm": 32, "efficiency_of_an_ideal_solar_cell_0.5_μm_thick_by_direct_absorption_percent": 26.8}, "structure": {"cell": {"a": 12.509, "b": 3.981, "c": 12.446}, "sites": [["Tl", "4c", 0.0663, 0.25, 0.2555], ["Tl", "4c", 0.1752, 0.25, 0.5804], ["Cu", "4c", 0.2021, 0.25, 0.8498], ["Cu", "4c", 0.4256, 0.25, 0.4754], ["S", "4c", 0.1253, 0.25, 0.056], ["S", "4c", 0.3635, 0.25, 0.2953], ["S", "4c", 0.381, 0.25, 0.8793]], "relaxed_in": "r²SCAN", "starting_structure": "a calculated one from the Materials Project"}, "ground_state": {"method": "r²SCAN", "program": "dft", "energy_above_hull_meV_per_atom": 38, "magnetic_order": "none"}, "notes_on_the_results": {"notes": ["Every transition is moved up by 0.59 eV, which makes the least direct gap 0.85 eV, as in HSE06. That is also its band gap.", "The transition across r²SCAN's least direct gap, at a point near k = (0, 0, 0.33), is weak: its Kane energy 2|p|²/m is 0.03 eV, as a mean over polarisations (0.00 along a, 0.09 along b and 0.00 along c). That is summed over the 2 transitions within about 0.03 eV of the lowest. The first transition at that point whose mean Kane energy is 1 eV or more lies 2.11 eV higher.", "Some polarisation reaches 1 per μm at 0.87 eV, and at 1.12 eV all of them do, a spread of 0.25 eV. By axis, it is first reached at 1.12 eV along a, 0.87 eV along b and 0.97 eV along c.", "Up to 8 eV, the mean ε₂, smoothed by 0.1 eV, has peaks of 11 at 2.2 eV and 7.5 at 4.8 eV.", "Light of 589 nm lies above the direct gap, so the index there is the real part of a complex one, which we haven't tested and which can change fast with the wavelength. The mean index doesn't rise from 656 nm to 486, where it is 3.80 and 2.85, so it has no Abbe number.", "Sunlight (AM1.5G) offers 52.3 mA/cm² above the band gap of 0.85 eV, of which a film 500 nm thick on a mirror, with no reflection at its front, absorbs 51.7. With only the radiative loss of a perfect absorber with that gap, a film's efficiency would be 26.8%. That is as uncertain as the absorption near the edge.", "The shift exceeds the gap that it corrects, so the strength of the absorption near the edge is uncertain. If p, d or f levels of Tl form a band edge, spin–orbit coupling mixes them, which can brighten a weak or forbidden transition, though not one that parity forbids, and can shrink the spread between polarisations.", "The remaining notes are on the crystal's structure and ground state.", "The ground state's band edges weren't searched for again with spin–orbit coupling, so its gap with that may be too wide."]}, "run_times": {"this_property": ["HSE06 single point with band energies, 3 runs (28 atoms, 24 k-points): from 53 s (bands at 6 k-points) to 54 s (bands at 8 k-points) on 32 vCPUs (AMD EPYC), summing to 2.7 min.", "HSE06 single point (28 atoms, 24 k-points): 27 s on 32 vCPUs (AMD EPYC).", "r²SCAN single point with independent-particle optics (28 atoms, 48 k-points, 280 bands, k·p interpolation between the k-points): 4.7 min on 4 vCPUs (AMD EPYC).", "r²SCAN single point with independent-particle optics (28 atoms, 48 k-points, 1 k-point for the optics, 35 empty bands): 35 s on 16 vCPUs (AMD EPYC).", "Together these used 2.1 vCPU-hours."]}}